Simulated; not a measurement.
{"formula": "Li2Pt3B", "space_group": "P4_332", "property": "relaxed structure and ground state", "method": {"name": "r²SCANh", "program": "dft", "in_general": "The crystal is relaxed with density functional theory in a plane-wave PAW code, using r²SCANh, a hybrid of r²SCAN with a tenth of exact exchange, with spin. DFT starts from a learned potential's guess (PET-MAD or PET-OMat) where that lies near the starting structure, and from the starting structure too where the guess goes far. A few collinear magnetic orders are tried wherever a moment survives, and the relaxation keeps the starting symmetry unless such an order lowers it. All this is at 0 K, for perfectly ordered crystals, without zero-point energy, spin–orbit coupling, a Hubbard U or long-range dispersion forces. Here r²SCAN relaxes each crystal first and searches its magnetic orders. r²SCANh then relaxes it again on a coarser k-mesh, and its energy is corrected to the usual mesh by the change that r²SCAN shows between the two. That leaves an error of about 2 meV per atom in an insulator, and up to 20 in a metal. Where both functionals give a crystal no moments and a gap of over 0.15 eV, and r²SCAN shows that the coarser mesh displaces its structure, that is corrected in the same way."}, "notes": ["r²SCANh began from r²SCAN's result, and ran on a coarser k-mesh. Its energy is corrected to the usual mesh by the change that r²SCAN shows between the two, which in a metal leaves it uncertain by 5 to 20 meV per atom."], "values": {"volume_Å3_per_atom": 12.95, "density_g_per_cm3": 13.03, "formation_energy_eV_per_atom": -0.641, "band_gap_eV": 0.0, "magnetic_order": "none"}, "structure": {"cell": {"a": 6.774}, "sites": [["Li", "8c", 0.4457, 0.4457, 0.4457], ["Pt", "12d", 0.125, 0.6895, 0.5605], ["B", "4a", 0.125, 0.125, 0.125]], "relaxed_in": "r²SCANh", "starting_structure": "a measured one from the Crystallography Open Database", "before_relaxation": {"space_group": "P4_332", "cell": {"a": 6.755}, "sites": [["Li", "8c", 0.457, 0.457, 0.457], ["Pt", "12d", 0.125, 0.6921, 0.5579], ["B", "4a", 0.125, 0.125, 0.125]]}}, "measured": ["Measured at an unlisted temperature: a = 6.755 Å (Eibenstein and Jung, Journal of Solid State Chemistry, 1997; COD 1511225). The relaxed volume is 0.8% larger. In the measured cell, the relaxed fractional coordinates put every atom within 0.14 Å of its measured place. One Pt atom's 2 nearest Li in the measured crystal lie at a mean of 2.63 Å, and in the relaxed one the same atoms lie at a mean of 2.75 Å. Either the calculation or the measurement may be at fault, since published coordinates are often much less sure than the cell."], "notes_on_the_results": {"notes": ["Relaxed Li₂Pt₃B: space group P4_332, 24 atoms in the primitive cell, 12.95 Å³ per atom, 13.03 g/cm³", "Neighbours: Li has 3 Li at 2.58 Å and 9 Pt (3 at 2.75, 3 at 2.81 and 3 at 2.84 Å). Pt has 2 B at 2.15 Å (149° apart), 6 Li (2 at 2.75, 2 at 2.81 and 2 at 2.84 Å) and 4 Pt at 2.76 Å. B has 6 Pt at 2.15 Å.", "Formation energy: −0.641 eV per atom, from bcc Li (space group Im-3m), fcc Pt (space group Fm-3m, ferromagnetic in the lowest state that our search found in r²SCANh, unlike the real metal) and α-rhombohedral B (space group R-3m).", "Magnetism: no moments. No lower state with moments came from a search in r²SCAN, or from a start with high spins in r²SCANh.", "r²SCAN had relaxed the crystal to 13.03 Å³ per atom.", "Band gap (r²SCANh): none, so it is a metal."]}, "run_times": {"this_calculation": ["r²SCAN single point, 5 runs (24 atoms): from 10 s (54 k-points) to 30 s (108 k-points, spin-polarised, light settings) on 4 vCPUs (AMD EPYC), summing to 1.7 min.", "r²SCAN single point, 2 runs (24 atoms, 500 k-points): 9 to 12 s each on 16 vCPUs (AMD EPYC).", "r²SCAN relaxation (24 atoms, 128 k-points, 4 steps): 10 s on 16 vCPUs (AMD EPYC).", "r²SCANh single point (24 atoms, 54 k-points): 4.7 min on 16 vCPUs (Intel Xeon).", "r²SCANh single point, 2 runs (24 atoms, 54 k-points, spin-polarised): 3.2 to 11 min each on 32 vCPUs.", "r²SCANh relaxation (24 atoms, 54 k-points, 5 steps): 8.7 min on 16 vCPUs (AMD EPYC).", "Together these used 12 vCPU-hours."]}}